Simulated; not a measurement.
{"formula": "La2O2S", "space_group": "P-3m1", "property": "a U for most anions' p and metals' d shells, and the gap", "method": {"name": "ACBN0, starting from the crystal as relaxed in r²SCAN", "program": "Octopus 16.4; Quantum ESPRESSO 7.5", "run_in": "PBEsol+U by ACBN0", "as_run": ["Octopus calculated a U, less its J, for each shell below, from its own orbitals and occupations by ACBN0, self-consistently in PBEsol, without spin or spin–orbit coupling and with no atom moved."], "in_general": "ACBN0 gives most anions' p shells and most metals' filled or filling d shells a U, from their Hartree–Fock energy, self-consistently in PBEsol without spin–orbit coupling. Its orbitals aren't orthogonalised, which can change gaps by 1 eV. A magnet starts from its ground state's order, and its orbitals' states aren't searched. On 67 crystals, four magnetic, our tests missed measured gaps by 0.5 eV on average, and by up to 2.4. Octopus calculates the U's and the bands, and Quantum ESPRESSO checks the gap with the same U's. Our own scripts read the gaps from them."}, "notes": ["Octopus calculated a U, less its J, for each shell below, from its own orbitals and occupations by ACBN0, self-consistently in PBEsol, without spin or spin–orbit coupling and with no atom moved.", "The band edges were sought on the k-mesh, and at the ground state's own edges and nearest valleys."], "values": {"band_gap_by_ACBN0_in_eV": null, "mean_U_of_the_most_electronegative_anion's_p_shell_by_ACBN0_in_eV": null}, "structure": {"cell": {"a": 4.059, "c": 6.963}, "sites": [["La", "2d", "1/3", "2/3", 0.2807], ["O", "2d", "1/3", "2/3", 0.6277], ["S", "1a", 0, 0, 0]], "relaxed_in": "r²SCAN", "starting_structure": "a measured one from the Crystallography Open Database"}, "notes_on_the_results": {"notes": ["Warning: ACBN0 is not settled, since Quantum ESPRESSO, which checks each of its gaps with the same U's, couldn't complete that here. So the values below may be far off, and don't count as results.", "Hubbard U: O 2p 5.28 and S 3p 2.40 eV. No other shell gets one. A state counts towards a U by its share on that shell, so the U is smaller, often by half, where the shell's band mixes with another.", "Band gap: those U's give 3.61 eV. It is indirect, and the least direct one is 3.71 eV. In plain PBEsol, on the same structure, the gap is 2.93 eV."]}, "run_times": {"this_calculation": ["Octopus, PBEsol ACBN0 self-consistent DFT+U ground state with a second run without U (5 atoms, 32 k-points, 24×24×42 real-space grid): 2.0 min on 16 vCPUs (AMD EPYC)."]}}